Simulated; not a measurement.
{"formula": "La2RhZn3Ge4", "space_group": "P-4m2", "property": "optical response and colour of a metal", "method": {"name": "r²SCAN", "program": "dft", "known_error": "In our tests on 21 metals, its reflectance near 633 nm missed the measured one by 4 percentage points in the median, but by 19 to 28 in copper, TiN and AuAl₂, and in an earlier test by 38 in VN."}, "notes": ["The spectrum is that of independent particles, without local fields or spin–orbit coupling. The free electrons' damping isn't calculated, but taken as 0.1 eV. The transitions between bands are smeared by 0.1 eV, and their lifetimes, which would smooth peaks and dips, are left out.", "A reflectance is a flat surface's at normal incidence, and the colour is that of its mirror reflection in daylight. They and ε are means over polarisations. The film is free-standing and has that mean ε, and the sunlight is AM1.5G. The sphere is far smaller than the wavelength, and a value for a range is a mean over photon energy.", "r²SCAN misplaces the f levels of La, so the transitions from or to them are unreliable.", "The lowest plasmon is taken as the first energy at which ε₁ rises through zero with an ε₂ under 2, or under 5 if that zero is sharp. The strongest peak of energy loss can lie far higher. Over 8 eV ε₁ often grazes zero, so the plasmon can be many eV wide, and another zero could have counted. Its energy hasn't been tested against measurement."], "values": {"unscreened_plasma_energy_of_free_electrons_eV": 3.84, "least_unscreened_plasma_energy_over_polarisations_eV": 3.15, "polarisation_of_plasmon_and_onset": "across c", "lowest_plasmon_eV": 14.51, "interband_onset_eV": null, "reflectance_percent": {"450 nm": 53, "550 nm": 60, "633 nm": 62, "650 nm": 61}, "permittivity_at_633_nm": {"ε1": -6.0, "ε2": 25}, "interband_ε2": {"0.5 eV": 79, "0.75 eV": 51, "1 eV": 34, "1.25 eV": 30, "1.5 eV": 28, "2 eV": 23, "3 eV": 11, "5 eV": 9.3}, "plasmonic_quality_−ε1/ε2_at_633_nm": 0.24, "colour_CIELAB": {"L*": 82, "a*": -2, "b*": 6, "C*": 7}, "sunlight_absorbed_by_an_opaque_piece_percent": 39, "daylight_through_a_10_nm_film_percent": 22, "width_of_hyperbolic_range_eV": 0.0, "absorption_of_a_small_sphere_in_water_um2_per_um3": {"400 to 700 nm": 16, "700 to 1350 nm": 4.5}, "mean_interband_ε2_from_800_to_2500_nm": 41}, "structure": {"cell": {"a": 4.349, "c": 10.25}, "sites": [["La", "2g", 0, 0.5, 0.2462], ["Rh", "1a", 0, 0, 0], ["Zn", "1b", 0.5, 0.5, 0], ["Zn", "2g", 0, 0.5, 0.6328], ["Ge", "1c", 0.5, 0.5, 0.5], ["Ge", "1d", 0, 0, 0.5], ["Ge", "2g", 0, 0.5, 0.8746]], "relaxed_in": "r²SCAN", "starting_structure": "a calculated one from the Alexandria database"}, "ground_state": {"method": "r²SCAN", "program": "dft", "energy_above_hull_meV_per_atom": 68, "magnetic_order": "none"}, "notes_on_the_results": {"notes": ["The free electrons' plasma energy is 3.84 eV (4.1 across c and 3.1 along c). The plasmon is given for light polarised across c, where the crystal conducts best. With the transitions between bands, the lowest plasmon lies at 14.51 eV, where that polarisation's ε₁ rises through zero and ε₂, with the free electrons' part, is 0.51.", "For light polarised across c, the ε₂ of the transitions between bands is already over 1 at 0.3 eV, the lowest energy that is looked at, so no onset is given. A clear window, in which it stays under 1 just above the plasmon, is looked for only where the plasmon lies under 5 eV.", "At 633 nm, by axis, ε is −9.4 + 26i across c and 0.68 + 22i along c. Depending on the polarisation, it reflects 65% across c and 54% along c, a contrast of 11 points.", "The absorption of a small sphere of it in water has no strong, clear peak between 0.5 and 5 eV, but rises to 57 μm² per μm³ by 5 eV. The sphere's plasmon needs ε₁ near −3.5 and a small ε₂.", "From 0.97 eV to 2.42 eV, ε₁ is negative for one polarisation and positive for another, and that is the widest of several such stretches. But to count as hyperbolic it has to be larger in size than ε₂ in both, and no such range is 0.05 eV wide. Within that stretch it comes nearest at 1.09 eV, where ε is −14 + 39i across c and 7.2 + 21i along c."]}, "run_times": {"this_property": ["r²SCAN single point with independent-particle optics (10 atoms, 294 k-points, 147-point k-mesh for the optics, 153 bands, k·p interpolation between the k-points): 95 s on 4 vCPUs (AMD EPYC)."]}}